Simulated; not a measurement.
{"formula": "C3H10Cl2N2O4", "space_group": "P-1", "property": "band gap", "method": {"name": "HSE06, without phonons or spin–orbit coupling, but for the values that name the coupling", "program": "dft", "known_error": "In our tests on crystals of molecules or rare-gas atoms, HSE06's gap was 2 to 4.6 eV narrower than our G₀W₀'s and 3.8 narrower than one measured band gap, though 0.3 above one edge of absorption."}, "notes": ["HSE06's band edges were sought on its k-mesh, at points where the ground state's bands lie at or near their edges, and where its own levels pointed to a narrower gap. So a place that symmetry doesn't fix is usually taken from those bands, and is only rough.", "Coordinates of k are in the reciprocal axes of the conventional cell."], "values": {"band_gap_eV": 7.55, "gap_type": "indirect", "valence_top_at": "Γ", "conduction_bottom_at": "near k = (0.33, 0, −0.33)", "least_direct_gap_eV": 7.62, "least_direct_gap_at": "near k = (−0.25, 0.06, 0.31)", "band_gap_with_spin_orbit_eV": 7.55}, "structure": {"cell": {"a": 5.922, "b": 7.376, "c": 9.241, "alpha": 93.21, "beta": 101.47, "gamma": 91.25}, "sites": [["C", "2i", 0.1418, 0.1159, 0.3108], ["C", "2i", 0.1462, 0.7522, 0.8843], ["C", "2i", 0.1989, 0.741, 0.6307], ["H", "2i", -0.0056, 0.5375, 0.2958], ["H", "2i", 0.0432, -0.0121, 0.2881], ["H", "2i", 0.1079, 0.7302, 0.5165], ["H", "2i", 0.2225, 0.1372, 0.4269], ["H", "2i", 0.2203, 0.4471, 0.2446], ["H", "2i", 0.2403, 0.8824, 0.9029], ["H", "2i", 0.2691, 0.1212, 0.2411], ["H", "2i", 0.2606, 0.6388, 0.9036], ["H", "2i", 0.2948, 0.8699, 0.6576], ["H", "2i", 0.3116, 0.6272, 0.6537], ["O", "2i", 0.2082, 0.2495, 0.6816], ["O", "2i", 0.4121, 0.7793, 0.3601], ["O", "2i", 0.4858, 0.1042, 0.8529], ["O", "2i", 0.484, 0.5776, 0.1662], ["N", "2i", 0.0206, 0.7334, 0.7249], ["N", "2i", 0.109, 0.4358, 0.3154], ["Cl", "2i", 0.0489, 0.2543, 0.9944], ["Cl", "2i", 0.4515, 0.2488, 0.7518]], "relaxed_in": "r²SCAN+rVV10", "starting_structure": "a measured one from the Crystallography Open Database"}, "ground_state": {"method": "r²SCAN+rVV10", "program": "dft", "energy_above_hull_meV_per_atom": 654, "band_gap_eV": 6.18, "magnetic_order": "none"}, "notes_on_the_results": {"notes": ["Spin–orbit coupling doesn't change the gap in r²SCAN on this structure, and so is taken not to change HSE06's."]}, "run_times": {"this_property": ["HSE06 single point with band energies (42 atoms, 12 k-points, bands at 7 k-points): 23 s on 16 vCPUs (AMD EPYC).", "r²SCAN single point, 2 runs (42 atoms): 7 s (24 k-points) and 16 s (96 k-points) on 16 vCPUs (AMD EPYC).", "r²SCAN single point with band energies, 2 runs (42 atoms, 24 k-points): 12 s (bands at 44 k-points) and 19 s (bands at 107 k-points) on 16 vCPUs (AMD EPYC).", "r²SCAN+SOC single point with band energies (42 atoms, 24 k-points, with a search for the band edges over many further k-points): 20 s on 16 vCPUs (AMD EPYC).", "Together these used 26 vCPU-minutes.", "Of these, the runs added for a study of the band edges with spin–orbit coupling (methods run: r²SCAN, r²SCAN+SOC) used 20 vCPU-minutes.", "A calculation may also rest on runs that weren't added for it."]}}